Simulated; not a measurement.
{"formula": "C12H13N5O2S", "space_group": "P-1", "property": "orbital make-up of the electronic states", "method": {"name": "r²SCAN+rVV10, with Löwdin's projections of the states", "program": "our DFT code", "known_error": "In our tests on 61 crystals, our DFT code and VASP agreed within 0.05 eV on a centre and 1 point on a share nine times in ten, but another choice of orbitals often changes a share by 10 to 60% of itself, and typically moves a centre by 0.1 eV, or by 0.3 for an early metal's d and 0.7 for a metal's p."}, "notes": ["Our DFT code projects the states on free atoms' orbitals, made orthogonal by Löwdin's method, and our own script averages over energy, so counts and shares are approximate.", "A shell's centre is the mean energy of the middle 80% of its filled states, over all its element's atoms, and its marks are the means around their 10% and 90% points. Its count includes its share of the bonds, so a formally empty shell has one too.", "Energies are from the valence-band top, and states are counted down to −12 eV. A shell may have gaps between its marks, so its centre is a mean and needn't be a level. Weight in a distant band can pull a mark far out, and the centre too.", "The shares of the highest filled and the lowest empty state are means over any states that are degenerate with them. Those within 0.3 eV can differ, since a flatter band nearby can outweigh that state.", "The rest of the states lies in shells that aren't named, such as most elements' outer s, or in no orbital, as between the atoms.", "The remaining notes are on the crystal's structure and ground state.", "In a crystal of molecules, the gap in r²SCAN+rVV10 was typically 35 to 45% narrower than by G₀W₀ in our tests."], "caution": "Some of these results are doubtful; see the notes after them.", "values": {"filled_shells": {"C 2p": {"electrons_per_atom": 2.6, "centre_eV": -5.0, "lower_mark_eV": -9.5, "upper_mark_eV": -1.3}, "H 1s": {"electrons_per_atom": 0.7, "centre_eV": -5.91, "lower_mark_eV": -10.2, "upper_mark_eV": -2.8}, "O 2p": {"electrons_per_atom": 4.5, "centre_eV": -4.45, "lower_mark_eV": -8.6, "upper_mark_eV": -2.0}, "N 2p": {"electrons_per_atom": 3.5, "centre_eV": -5.2, "lower_mark_eV": -10.3, "upper_mark_eV": -1.0}, "S 3p": {"electrons_per_atom": 4.3, "centre_eV": -1.39, "lower_mark_eV": -4.9, "upper_mark_eV": -0.3}}, "shares_within_0.3_eV_of_the_valence_band_top_percent": {"C 2p": 46, "N 2p": 38, "S 3p": 15, "the rest": 1}, "shares_within_0.3_eV_of_the_conduction_band_bottom_percent": {"C 2p": 49, "N 2p": 22, "S 3p": 16, "O 2p": 7, "H 1s": 1, "the rest": 5}, "shares_of_the_highest_filled_state_percent": {"C 2p": 56, "N 2p": 37, "S 3p": 5, "O 2p": 1, "the rest": 1}, "shares_of_the_lowest_empty_state_percent": {"C 2p": 51, "N 2p": 20, "S 3p": 16, "O 2p": 7, "H 1s": 1, "the rest": 5}}, "structure": {"cell": {"a": 5.696, "b": 9.569, "c": 12.122, "alpha": 90.76, "beta": 91.58, "gamma": 102.55}, "sites": [["C", "2i", 0.0414, 0.0803, 0.1559], ["C", "2i", 0.0276, 0.9583, 0.737], ["C", "2i", 0.0764, 0.9418, 0.3184], ["C", "2i", 0.0861, 0.484, 0.2336], ["C", "2i", 0.1466, 0.4221, 0.897], ["C", "2i", 0.2109, 0.0189, 0.1052], ["C", "2i", 0.207, 0.8946, 0.6839], ["C", "2i", 0.2444, 0.88, 0.2668], ["C", "2i", 0.2603, 0.3831, 0.3942], ["C", "2i", 0.3119, 0.9184, 0.16], ["C", "2i", 0.3049, 0.3156, 0.8981], ["C", "2i", 0.4519, 0.7638, 0.6553], ["H", "2i", -0.0199, 0.3832, 0.9399], ["H", "2i", 0.0273, 0.9142, 0.4023], ["H", "2i", 0.0188, 0.5134, 0.3963], ["H", "2i", 0.0382, 0.8413, 0.8863], ["H", "2i", 0.2366, 0.5256, 0.9332], ["H", "2i", 0.2633, 0.0485, 0.0221], ["H", "2i", 0.2085, 0.2131, 0.8626], ["H", "2i", 0.3251, 0.8031, 0.3106], ["H", "2i", 0.3581, 0.3002, 0.9835], ["H", "2i", 0.3974, 0.3636, 0.2451], ["H", "2i", 0.445, 0.8718, 0.12], ["H", "2i", 0.4312, 0.1293, 0.4943], ["H", "2i", 0.467, 0.3547, 0.852], ["O", "2i", 0.0866, 0.4447, 0.7822], ["O", "2i", 0.1961, 0.4398, 0.1605], ["N", "2i", 0.1262, 0.4701, 0.3453], ["N", "2i", 0.2961, 0.7866, 0.7288], ["N", "2i", 0.3, 0.9381, 0.5875], ["N", "2i", 0.4065, 0.3331, 0.3257], ["N", "2i", 0.4538, 0.8511, 0.5694], ["S", "2i", 0.2339, 0.3484, 0.5282]], "relaxed_in": "r²SCAN+rVV10", "starting_structure": "a measured one from the Crystallography Open Database"}, "ground_state": {"method": "r²SCAN+rVV10", "program": "our DFT code", "energy_above_hull_meV_per_atom": 192, "magnetic_order": "none"}, "notes_on_the_results": {"notes": ["What a shell has below the lowest energy that is counted, as in the 2s bands of N, O and F, is left out, so its count can be short. That limit may run through a band here, so the marks and centres of H 1s and N 2p may depend on it."]}, "run_times": {"this_property": ["Our DFT code, r²SCAN+rVV10 single point with density of states (66 atoms, 45 k-points, 300-point k-mesh for the density of states): 2.5 min on 16 vCPUs (AMD EPYC)."]}}